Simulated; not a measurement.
{"formula": "Tl2PbHgI6", "space_group": "P1", "property": "orbital make-up of the electronic states", "method": {"name": "r²SCAN+rVV10, with Löwdin's projections of the states", "program": "our DFT code", "known_error": "In our tests on 61 crystals, our DFT code and VASP agreed within 0.05 eV on a centre and 1 point on a share nine times in ten, but another choice of orbitals often changes a share by 10 to 60% of itself, and typically moves a centre by 0.1 eV, or by 0.3 for an early metal's d and 0.7 for a metal's p."}, "notes": ["Our DFT code projects the states on free atoms' orbitals, made orthogonal by Löwdin's method, and our own script averages over energy, so counts and shares are approximate.", "A shell's centre is the mean energy of the middle 80% of its filled states, over all its element's atoms, and its marks are the means around their 10% and 90% points. Its count includes its share of the bonds, so a formally empty shell has one too.", "Energies are from the valence-band top, and states are counted down to −17 eV. A shell may have gaps between its marks, so its centre is a mean and needn't be a level. Weight in a distant band can pull a mark far out, and the centre too.", "The shares of the highest filled and the lowest empty state are means over any states that are degenerate with them. Those within 0.3 eV can differ, since a flatter band nearby can outweigh that state.", "These states are calculated without spin–orbit coupling, which would split Hg 5d, I 5p, Pb 6p and Tl 6p.", "The remaining notes are on the crystal's structure and ground state.", "Without spin–orbit coupling, the gap in r²SCAN+rVV10 of a compound of Pb, Bi or Po can be far wider than the real one, as it is in PbTe and Bi₂Te₃.", "With spin–orbit coupling a gap in r²SCAN+rVV10 is usually too narrow, so it needn't be nearer the real one than the gap without."], "caution": "Some of these results are doubtful; see the notes after them.", "values": {"filled_shells": {"Tl 6s": {"electrons_per_atom": 2.0, "centre_eV": -3.99, "lower_mark_eV": -4.8, "upper_mark_eV": -0.5}, "Tl 6p": {"electrons_per_atom": 0.9, "centre_eV": null, "lower_mark_eV": null, "upper_mark_eV": -0.9}, "Pb 6s": {"electrons_per_atom": 2.0, "centre_eV": -6.92, "lower_mark_eV": -8.9, "upper_mark_eV": -1.3}, "Pb 6p": {"electrons_per_atom": 1.6, "centre_eV": null, "lower_mark_eV": null, "upper_mark_eV": -1.2}, "Hg 5d": {"electrons_per_atom": 10.0, "centre_eV": -6.33, "lower_mark_eV": -6.5, "upper_mark_eV": -5.8}, "I 5p": {"electrons_per_atom": 5.3, "centre_eV": -1.44, "lower_mark_eV": -3.5, "upper_mark_eV": -0.4}}, "shares_within_0.3_eV_of_the_valence_band_top_percent": {"I 5p": 84, "Tl 6s": 7, "Pb 6s": 5, "Hg 5d": 1, "Pb 6p": 1, "Tl 6p": 1, "the rest": 1}, "shares_within_0.3_eV_of_the_conduction_band_bottom_percent": {"I 5p": 37, "Pb 6p": 12, "Tl 6p": 3, "Pb 6s": 1, "the rest": 47}, "shares_of_the_highest_filled_state_percent": {"I 5p": 86, "Tl 6s": 8, "Pb 6s": 3, "Hg 5d": 1, "Pb 6p": 1, "the rest": 1}, "shares_of_the_lowest_empty_state_percent": {"I 5p": 36, "Pb 6p": 17, "Tl 6p": 1, "Pb 6s": 1, "the rest": 45}}, "structure": {"cell": {"a": 7.778, "b": 8.576, "c": 8.362, "alpha": 98.83, "beta": 112.57, "gamma": 115.29}, "sites": [["Tl", "1a", 0, 0, 0], ["Tl", "1a", 0.0497, 0.5006, 0.5332], ["Pb", "1a", 0.4368, 0.1665, 0.6404], ["Hg", "1a", 0.5033, 0.6838, 0.2023], ["I", "1a", 0.2505, 0.7953, 0.2951], ["I", "1a", 0.3501, 0.9442, 0.8774], ["I", "1a", 0.534, 0.5591, 0.8842], ["I", "1a", 0.5088, 0.4117, 0.3604], ["I", "1a", 0.9323, 0.3265, 0.8459], ["I", "1a", 0.9161, 0.0388, 0.3839]], "relaxed_in": "r²SCAN+rVV10", "starting_structure": "a calculated one from the Alexandria database"}, "ground_state": {"method": "r²SCAN+rVV10", "program": "our DFT code", "energy_above_hull_meV_per_atom": 73, "magnetic_order": "none"}, "notes_on_the_results": {"notes": ["Part of Tl 6p lies far down, among the s bands, which pull its lower mark down to −12.0 eV, and can pull its centre too, which comes out at −3.25 eV, so neither is given as a value.", "Part of Pb 6p lies far down, among the s bands, which pull its lower mark down to −11.4 eV, and can pull its centre too, which comes out at −3.22 eV, so neither is given as a value.", "The rest of the states lies in shells that aren't named, such as most elements' outer s, or in no orbital, as between the atoms. At the conduction-band bottom it is so large that the named shells are a poor description. Most metals' empty p shells aren't projected on, so their neighbours' counts and shares take in part of that weight."]}, "run_times": {"this_property": ["Our DFT code, r²SCAN+rVV10 single point with density of states (10 atoms, 4×4×4 k-mesh, 576-point k-mesh for the density of states): 4.2 min on 16 vCPUs (Intel Xeon)."]}}